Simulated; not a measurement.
{"formula": "CdZnGe2P4", "space_group": "I-4", "property": "phonon spectrum", "method": {"name": "harmonic phonons by finite displacements in r²SCAN", "program": "The DFT code for the forces and phonopy 4.13 for the interpolation, with our own scripts for the force constants and sums", "known_error": "In our tests of r²SCAN on insulators without moments, the highest optical frequency at Γ, without any longitudinal shift, was typically 1.3% from the measured one (91 crystals) and the entropy at 298 K 1.2% (62), with nine in ten within about 6 and 4%, but one soft polar mode was 30% too low."}, "notes": ["The force constants are from frozen waves at 4 distinct wavevectors, on a superlattice that is at least 11 Å across.", "The LO–TO splitting is from Born charges and ε∞ found by perturbation theory with r²SCAN.", "The optical frequencies at Γ are without the shift of the longitudinal modes.", "The sums over the modes are given whether or not the crystal survives to each temperature, and leave out anharmonicity and thermal expansion.", "An instability between the calculated wavevectors could be missed, as could a weak one to a uniform strain.", "The Debye temperature is that of a Debye spectrum with the same mean frequency, and can lie far from the usual one, which rests on the sound waves.", "The dispersion's lines are in the reciprocal axes of the conventional cell, and run from Γ up to the wave that doubles the primitive cell. A point with * is interpolated, which is least sure for the lowest branches, and can make a real mode imaginary. At ζ = 0 the longitudinal modes have their shift for that direction.", "Wavevectors q are in the reciprocal axes of the conventional cell.", "The remaining notes are on the crystal's structure and ground state.", "The gap in r²SCAN is typically 20 to 30% too narrow, by our tests."], "structure": {"cell": {"a": 5.594, "c": 10.817}, "sites": [["Cd", "2a", 0, 0, 0], ["Zn", "2c", 0, 0.5, 0.25], ["Ge", "2b", 0, 0, 0.5], ["Ge", "2d", 0, 0.5, 0.75], ["P", "8g", 0.2311, 0.2379, 0.6302]], "relaxed_in": "r²SCAN", "starting_structure": "a calculated one from the Open Quantum Materials Database"}, "values": {"has_imaginary_modes": false, "highest_frequency_cm-1": 399, "optical_frequencies_at_gamma_cm-1": [80, 80, 95, 116, 134, 134, 190, 190, 233, 305, 305, 308, 312, 320, 350, 350, 354, 366, 372, 372, 392], "highest_longitudinal_frequency_at_gamma_cm-1": 399, "frequencies_at_zone_boundary_cm-1": {"q = (1/2, 1/2, 0)": [62, 65, 67, 77, 83, 89, 117, 121, 170, 174, 207, 213, 299, 304, 306, 310, 344, 347, 357, 362, 367, 371, 374, 387], "q = (0, 0, 1)": [65, 65, 76, 83, 83, 101, 103, 103, 156, 159, 212, 212, 300, 300, 314, 318, 346, 351, 357, 357, 373, 373, 376, 387], "q = (1/2, 0, 1/2)": [68, 76, 81, 91, 101, 112, 125, 126, 150, 162, 190, 198, 287, 299, 307, 320, 327, 346, 352, 369, 371, 379, 385, 387]}, "dispersion_cm-1": {"(ζ, 0, 0)": {"ζ = 0": [0, 0, 0, 80, 80, 95, 116, 134, 134, 190, 192, 233, 305, 308, 309, 312, 320, 350, 354, 359, 366, 372, 386, 392], "ζ = 1/4*": [46, 50, 71, 84, 85, 100, 111, 131, 134, 186, 188, 221, 294, 306, 310, 317, 321, 343, 354, 365, 368, 377, 385, 391], "ζ = 1/2*": [67, 77, 79, 91, 107, 110, 122, 124, 143, 174, 183, 201, 287, 300, 306, 321, 328, 345, 352, 369, 370, 380, 385, 387], "ζ = 3/4*": [70, 72, 78, 92, 97, 104, 108, 111, 160, 164, 196, 206, 293, 298, 312, 319, 339, 348, 356, 366, 371, 377, 381, 385], "ζ = 1": [65, 65, 76, 83, 83, 101, 103, 103, 156, 159, 212, 212, 300, 300, 314, 318, 346, 351, 357, 357, 373, 373, 376, 387]}, "(ζ, ζ, 0)": {"ζ = 0": [0, 0, 0, 80, 80, 95, 116, 134, 134, 190, 192, 233, 305, 308, 309, 312, 320, 350, 354, 359, 366, 372, 386, 392], "ζ = 1/8*": [30, 36, 55, 79, 84, 97, 112, 132, 134, 187, 191, 227, 300, 304, 312, 315, 320, 345, 355, 362, 366, 375, 384, 393], "ζ = 1/4*": [54, 65, 76, 79, 98, 103, 113, 121, 132, 184, 194, 217, 296, 300, 312, 317, 323, 345, 355, 363, 365, 377, 385, 390], "ζ = 3/8*": [65, 69, 73, 77, 93, 96, 107, 127, 148, 183, 202, 213, 296, 301, 309, 313, 334, 350, 357, 360, 363, 375, 382, 387], "ζ = 1/2": [62, 65, 67, 77, 83, 89, 117, 121, 170, 174, 207, 213, 299, 304, 306, 310, 344, 347, 357, 362, 367, 371, 374, 387]}, "(0, 0, ζ)": {"ζ = 0": [0, 0, 0, 80, 80, 95, 116, 134, 134, 190, 190, 233, 305, 305, 308, 320, 330, 350, 350, 354, 367, 372, 372, 399], "ζ = 1/4*": [23, 23, 40, 80, 80, 94, 114, 129, 129, 195, 195, 227, 304, 304, 308, 320, 331, 351, 351, 356, 367, 372, 372, 398], "ζ = 1/2*": [43, 43, 72, 81, 81, 96, 110, 118, 118, 203, 203, 211, 303, 303, 310, 320, 334, 354, 354, 359, 367, 372, 372, 395], "ζ = 3/4*": [59, 59, 77, 82, 82, 102, 108, 108, 126, 187, 210, 210, 301, 301, 313, 319, 340, 356, 356, 356, 372, 373, 373, 390], "ζ = 1": [65, 65, 76, 83, 83, 101, 103, 103, 156, 159, 212, 212, 300, 300, 314, 318, 346, 351, 357, 357, 373, 373, 376, 387]}}, "density_of_states": {"bin_width_cm-1": 20, "percent_of_modes": [0, 0, 2, 10, 9, 8, 5, 1, 3, 6, 4, 0, 0, 0, 6, 11, 4, 9, 13, 7]}, "mean_frequency_cm-1": 233, "mean_frequency_by_element_cm-1": {"Cd": 108, "Zn": 144, "Ge": 194, "P": 305}, "debye_temperature_of_the_mean_frequency_K": 446, "widest_gap_cm-1": 54, "branch_groups": [{"branches": 12, "range_cm-1": [0, 233], "kinetic_energy_percent": {"Ge": 38, "Cd": 23, "Zn": 22, "P": 17}}, {"branches": 12, "range_cm-1": [287, 399], "kinetic_energy_percent": {"P": 83, "Ge": 12}}], "zero_point_energy_meV_per_atom": 43.2, "vibrational_free_energy_meV_per_atom": {"50 K": 43, "100 K": 40, "200 K": 25, "298 K": 0, "600 K": -116, "1000 K": -327}, "vibrational_entropy_J_per_K_mol_atoms": {"50 K": 2.9, "100 K": 8.8, "200 K": 19.7, "298 K": 28.0, "600 K": 44.3, "1000 K": 56.8}, "isochoric_heat_capacity_J_per_K_mol_atoms": {"50 K": 5.7, "100 K": 11.9, "200 K": 19.3, "298 K": 22.0, "600 K": 24.2, "1000 K": 24.7}, "isochoric_specific_heat_at_298_K_J_per_g_K": 0.394, "mean_on_site_force_constant_N_per_m": {"Cd": 112, "Zn": 102, "Ge": 208, "P": 185}, "rms_displacement_along_one_axis_at_298_K_Å": {"Cd": 0.104, "Zn": 0.101, "Ge": 0.082, "P": 0.085}, "rms_displacement_along_one_axis_at_0_K_Å": {"Cd": 0.042, "Zn": 0.047, "Ge": 0.04, "P": 0.048}, "rms_displacement_by_axis_at_298_K_Å": {"Cd": {"c": 0.107, "perpendicular to c": 0.102}, "Zn": {"c": 0.102, "perpendicular to c": 0.1}, "Ge": {"c": 0.08, "perpendicular to c": 0.083}, "P": {"c": 0.086, "perpendicular to c": 0.085}}}, "ground_state": {"method": "r²SCAN", "program": "dft", "energy_above_hull_meV_per_atom": 12, "magnetic_order": "none"}, "notes_on_the_results": {"notes": ["The zone's boundary is listed only where a wave doubles the cell. The softest mode there has 67% of its kinetic energy on Cd, 17% on P and 13% on Ge, and moves the atoms mostly perpendicular to c. Cd moves furthest."]}, "run_times": {"this_property": ["r²SCAN single point, 15 runs (8 atoms, 128 k-points): 11 to 21 s each on 4 vCPUs (AMD EPYC), summing to 4.6 min.", "r²SCAN single point, 44 runs (16 atoms, 64 k-points): 8 to 18 s each on 16 vCPUs (AMD EPYC), summing to 9.1 min.", "r²SCAN DFPT permittivity and Born charges with their ground state (8 atoms, 128 k-points, 9×9×9 k-mesh for the density and further k-points of its own for the field's response): 1.7 min on 16 vCPUs (AMD EPYC).", "phonopy, phonon spectrum and thermal properties from given force constants (8 atoms): 4 s on 4 vCPUs (AMD EPYC).", "phonopy, phonon density of states from given force constants (8 atoms): 2 s on 4 vCPUs (AMD EPYC).", "phonopy, phonon dispersion from given force constants (8 atoms): 1 s on 4 vCPUs (AMD EPYC).", "Together these used 3.2 vCPU-hours."]}}